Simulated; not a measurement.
{"step": "CH3CH(CH3)OH* → CH3CH(CH3)O* + H*", "face": "Rh(111)", "about": "Part of a network of reactions for the thermal atomic layer deposition of Rh on itself. The slab was cut from the crystal at rev-vdW-DF2's lattice (a = 3.811 Å), and is 6.6 Å thick, with its lowest 50% of atoms held. In rev-vdW-DF2's tests of this slab with Cl, CO and an adatom, a finer k-mesh than the energies' moved an energy of adsorption by up to 0.01 eV (0.6%), a wider cell (where the site was the same) by 0.04 eV (2.1%), and more held layers by 0.06 eV (3.0%), where the percentages are of those energies' mean size. The clean slab has no moment in rev-vdW-DF2, but r²SCAN+rVV10 has a magnetic state that is 3 meV an atom lower, which isn't used.", "method": "Plane-wave PAW DFT in our DFT code. rev-vdW-DF2 made the structures and vibrations, from starts that learned potentials proposed, and r²SCAN+rVV10, optB88-vdW and RPBE are single points on those structures. optB88-vdW is close kin to rev-vdW-DF2, so their agreement shows little, and RPBE has no dispersion, so it binds large fragments too weakly. A star marks what is adsorbed. Each fragment is alone in its cell on a clean face, where a film that grows is crowded and rough. Energies are electronic, with no zero-point energy unless they say so. The slab is Rh64, with its lowest 32 atoms held, in a cell of 1.01 nm² by 25 Å, with a dipole correction. Its k-mesh is 2×2 shifted for structures and 3×3 shifted for energies, which are extrapolated from a Gaussian smearing of 0.2 eV. Each energy had a search for lower electronic states. rev-vdW-DF2's also tested for a magnet, and the other methods have spin only where it found one. Wavenumbers are with the slab held still, so by the reduced mass the stretch of a bond to one of its atoms is too low, by up to about half where that atom is much the lighter. Reactants and products are each at their lowest found, and apart, from runs that aren't among those timed here. Free molecules and solids were relaxed in rev-vdW-DF2 too, in cells and meshes of their own, and each method has one cutoff for them and the slab. Atoms count as bonded within 1.22 times the sum of their covalent radii plus 0.1 Å, and hollows of different stacking aren't told apart.", "search": "The learned potential PET-MAD began 18 scans and 40 guesses with the bonds half made, and refined the lowest, which it also tried at 24 other places. Another learned potential climbed from 32 copies of the lowest tops. DFT tried 4 of the lowest paths, and a lower one may exist. Moves between sites and conformers are taken to be faster than the step. One calculator jumped between all these structures, which is the likely cause of any warning on its trajectory's energy.", "known_errors": ["Against 15 barriers of small molecules on Ru, Rh, Ir and NiAl, derived from measurements (three are those of functionals that match molecular beams, one of them RPBE), the mean absolute error was 0.41 eV (46% of the mean size) in rev-vdW-DF2, 0.50 (55%) in r²SCAN+rVV10, 0.35 (39%) in optB88-vdW and 0.16 (18%) in RPBE. On average rev-vdW-DF2 put the 7 from the gas 0.56 eV (77%) too low, the 5 splittings on the surface 0.29 eV (31%) too low and the 3 recombinations 0.28 eV (22%) too high. In rev-vdW-DF2, 29 differences between them of over 0.2 eV (0.87 on average) were 58% off, and 86% had the right sign. So rev-vdW-DF2 missed our pass mark (0.2 eV and 25%, with differences under 50% off and 85% right in sign). RPBE met it. Trends between faces are barely tested. No measured case had a halogen, a precursor or a large ligand, or was on Mo or a silicide.", "A random 162 steps were searched again on PET-MAD alone, about three times as hard and from another seed. In rev-vdW-DF2 its top was over 0.1 eV lower (about 14% of a typical barrier) in 24, and that much higher in 11. Only 10 of the lower ones were converged saddles that lead to the products, and those were at most 0.5 eV lower.", "As a test of the program alone, VASP made r²SCAN+rVV10 single points on the same structures for 1099 steps of smaller fragments without spin. Its barriers differed from our DFT code's by a mean 0.004 eV (0.6% of their mean size), and by at most 0.03."], "outcome": "The top is a saddle that was converged on DFT's forces, with a negative curvature along its mode. DFT relaxations from its two sides gave the structures before and after it. Those could stop at 0.05 eV/Å, so either may be a shelf and no true minimum.", "top_above_the_reactants_eV": {"rev-vdW-DF2": 0.79, "r²SCAN+rVV10": 0.83, "optB88-vdW": 0.84, "RPBE": 0.97, "range": "0.18 eV, 21% of their mean size (0.05 eV without RPBE)"}, "top_above_the_free_molecule_eV": {"rev-vdW-DF2": -0.03, "r²SCAN+rVV10": -0.2, "optB88-vdW": -0.06, "RPBE": 1.02, "range": "1.22 eV, 373% of their mean size (0.17 eV without RPBE)", "signs": "differ, but only by RPBE's"}, "reaction_energy_eV": {"rev-vdW-DF2": -0.29, "r²SCAN+rVV10": -0.42, "optB88-vdW": -0.26, "RPBE": 0.01, "range": "0.43 eV, 176% of their mean size (0.16 eV without RPBE)", "signs": "too near zero to tell"}, "rates": {"about": "By transition-state theory, at kT/h over the highest in free energy of the top and the two sides, with no tunnelling, diffusion or count of equivalent paths. Where two fragments meet, a constant is per site, and is to be multiplied by both coverages. The adsorbate's atoms vibrate harmonically on a rigid slab, with imaginary modes and those under 50 cm⁻¹ raised to that, which understates the entropy of what is loosely bound.", "°C": [200, 300, 400], "forward": {"rev-vdW-DF2_zero_point_change_to_the_top_eV": -0.25, "rev-vdW-DF2_prefactor_over_the_top_at_300_°C_per_s": "3.0e+12", "log10_rate_constant_per_s": {"rev-vdW-DF2": [6.6, 7.7, 8.5], "r²SCAN+rVV10": [6.2, 7.4, 8.2], "optB88-vdW": [6.2, 7.3, 8.1], "RPBE": [4.8, 6.2, 7.2], "range": [1.8, 1.5, 1.3], "range_without_RPBE": [0.4, 0.4, 0.4]}}, "backward": {"rev-vdW-DF2_zero_point_change_to_the_top_eV": -0.13, "rev-vdW-DF2_prefactor_over_the_top_at_300_°C_per_s": "1.4e+13", "log10_rate_constant_per_s": {"rev-vdW-DF2": [2.9, 4.7, 6.0], "r²SCAN+rVV10": [1.1, 3.3, 4.8], "optB88-vdW": [2.8, 4.6, 6.0], "RPBE": [4.2, 5.8, 7.0], "range": [3.1, 2.5, 2.2], "range_without_RPBE": [1.8, 1.4, 1.2]}}, "from_the_gas": {"about": "Of an ideal gas that is trapped at every collision, and then either leaves or takes this step, on 15 sites a nm².", "collisions_per_site_and_s_at_10_Pa": [10000.0, 9500.0, 8700.0], "log10_chance_per_collision": {"rev-vdW-DF2": [-1.7, -2.0, -2.2], "r²SCAN+rVV10": [-0.3, -0.6, -1.0], "optB88-vdW": [-1.4, -1.8, -2.0], "RPBE": [-12.9, -11.3, -10.1], "range": [12.6, 10.7, 9.1], "range_without_RPBE": [1.4, 1.4, 1.2]}}}, "in_rev-vdW-DF2": {"apart": {"CH3CH(CH3)OH*": "O to 1 Rh", "CH3CH(CH3)O*": "O to 3 Rh", "H*": "H to 3 Rh"}, "along_the_path": {"before": {"eV_against_the_top_on_the_structures_mesh": -0.79, "parting_O11–H12_Å": 0.98, "bonded": "O to 1 Rh"}, "top": {"eV_against_the_top_on_the_structures_mesh": 0.0, "parting_O11–H12_Å": 1.54, "bonded": "O to 1 Rh; H to 1 Rh"}, "after": {"eV_against_the_top_on_the_structures_mesh": -0.63, "parting_O11–H12_Å": 3.32, "bonded": "H to 1 Rh; O to 1 Rh; H to 3 Rh"}}, "at_the_top": {"bonds_to_the_slab_Å": {"O11–Rh(s)": [2.07], "H12–Rh(s)": [1.72]}, "own_bonds_Å": {"C1–C5": 1.52, "C5–H6": 1.15, "C5–C7": 1.52, "C5–O11": 1.42}, "bader_charge_e": -0.23, "bader_charges_e": {"C1": 0.02, "C5": 0.51, "C7": 0.03, "O11": -0.92}, "work_function_eV": {"clean": 5.43, "with_it": 4.94}, "d_band_centre_of_the_bonded_atoms_when_clean_eV": -1.77, "largest_move_of_a_slab_atom_Å": 0.08, "wavenumbers_cm-1": "729i 39 52 95 138 196 213 221 282 385 443 511 567 804 876 892 915 974 1071 1104 1136 1221 1261 1334 1351 1396 1413 1428 1438 2330 2849 2938 2971 3012 3016 3022", "structure_Å": "C1 0.00 0.00 3.28; H2 0.50 0.68 3.98; H3 0.70 -0.18 2.44; H4 -0.19 -0.96 3.78; C5 -1.29 0.62 2.77; H6 -1.76 -0.13 2.04; C7 -2.33 0.87 3.85; H8 -2.56 -0.06 4.39; H9 -1.94 1.61 4.57; H10 -3.26 1.26 3.41; O11 -1.03 1.83 2.09; H12 -2.27 2.26 1.30; Rh(s) -0.57 1.75 0.07; Rh(s) -3.33 1.77 0.03"}}, "notes": ["No barrier was sought between the gas and its adsorbed state."], "run_times": ["a search for a fragment's poses with the learned potential PET-MAD (76 atoms): 473 s on 16 vCPUs (AMD EPYC).", "a search for a step's saddles with the learned potential PET-MAD (76 atoms): 911 s on 16 vCPUs (AMD EPYC).", "rev-vdW-DF2 search for a saddle and its ends in our DFT code, with the learned potential PET-MAD choosing the steps, 2 runs (76 atoms): 622 to 930 s each on 16 vCPUs (AMD EPYC).", "rev-vdW-DF2 relaxation of a slab in our DFT code (64 atoms): 27 s on 16 vCPUs (AMD EPYC).", "rev-vdW-DF2 single point on a slab in our DFT code, with a search for lower electronic states, 3 runs (64 to 76 atoms): 18 to 367 s each on 16 vCPUs (AMD EPYC).", "r²SCAN+rVV10 single point on a slab in our DFT code, with a search for lower electronic states, 2 runs (64 to 76 atoms): 101 to 131 s each on 16 vCPUs (AMD EPYC).", "optB88-vdW single point on a slab in our DFT code, with a search for lower electronic states, 2 runs (64 to 76 atoms): 40 to 81 s each on 16 vCPUs (AMD EPYC).", "RPBE single point on a slab in our DFT code, with a search for lower electronic states, 2 runs (64 to 76 atoms): 29 to 68 s each on 16 vCPUs (AMD EPYC).", "searches for saddles and their ends with a learned potential, and not DFT (76 atoms): 22 s on one shared H100.", "rev-vdW-DF2 force constants of an adsorbate by finite differences in our DFT code, 2 runs (76 atoms): 659 to 815 s each on 16 vCPUs (AMD EPYC)."]}